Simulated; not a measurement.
{"formula": "Y2Ni2Ag", "space_group": "Cmmm", "property": "plasma frequency and Fermi velocity", "method": {"name": "r²SCAN", "program": "The DFT code and BoltzTraP2 26.3.1", "known_error": "In our tests on 28 metals, its plasma frequencies missed the measured ones by 13% in the median and were mostly too high, most of all in the magnets Fe and FeSn, at 1.7 and 2.6 times the measured."}, "notes": ["BoltzTraP2 interpolated the bands from 860 irreducible k-points. The sums over the Fermi surface are at 300 K, without spin–orbit coupling. The plasma frequency is Drude's, unscreened. All electrons are taken to have one mean free path λ, which isn't calculated. Correlations that make electrons heavier are left out."], "values": {"plasma_frequency_eV": 4.27, "rms_fermi_velocity_1e5_m_per_s": 4.22, "resistivity_times_mean_free_path_1e-16_ohm_m2": 12.0, "lowest_plasma_frequency_eV": 3.96, "highest_plasma_frequency_eV": 4.56, "resistivity_times_mean_free_path_along_best_axis_1e-16_ohm_m2": 10.6, "resistivity_times_mean_free_path_along_worst_axis_1e-16_ohm_m2": 14.5}, "structure": {"cell": {"a": 3.86, "b": 13.78, "c": 3.663}, "sites": [["Y", "4i", 0, 0.1338, 0], ["Ni", "4j", 0, 0.2998, 0.5], ["Ag", "2c", 0.5, 0, 0.5]], "relaxed_in": "r²SCAN", "starting_structure": "a calculated one, made by putting other elements into a structure from the Materials Project or the Crystallography Open Database and relaxing it with the learned potential PET-OMat"}, "ground_state": {"method": "r²SCAN", "program": "dft", "energy_above_hull_meV_per_atom": 0, "magnetic_order": "none"}, "notes_on_the_results": {"notes": ["The plasma frequency is 4.56 eV along a, 4.26 along b and 3.96 along c, with a root mean square of 4.27. On their own k-mesh, these sums have 0.76 states per eV and atom at the Fermi level.", "The resistivity times λ is 10.6 × 10⁻¹⁶ Ω m² along a, 11.5 along b and 14.5 along c, with a harmonic mean of 12.0."]}, "run_times": {"this_property": ["r²SCAN single point with band energies, 4 runs (5 atoms, 448 k-points): from 14 s (bands at 138 k-points) to 33 s (bands at 320 k-points) on 4 vCPUs (AMD EPYC), summing to 1.7 min.", "r²SCAN single point with band energies (5 atoms, 448 k-points, bands at 860 k-points): 12 s on 16 vCPUs (AMD EPYC).", "BoltzTraP2, band interpolation and Boltzmann transport, 3 runs (5 atoms, 6 bands): from 6 s (138 irreducible k-points) to 10 s (860 irreducible k-points) on 4 vCPUs (AMD EPYC), summing to 22 s.", "Together these used 11 vCPU-minutes."]}}